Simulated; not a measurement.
{"formula": "Na2Ti3Cl8", "space_group": "C2/m", "property": "lattice thermal conductivity", "of": {"temperature_K": 300}, "method": {"name": "the phonons' Boltzmann equation with three-phonon, four-phonon and isotope scattering but none by spins, and wave-like tunnelling between branches, on forces from r²SCAN+U", "program": "The DFT code, phono3py 4.13 and FourPhonon 1.3, with our own scripts for the force constants", "known_error": "In our test of r²SCAN near 300 K on 44 crystals that are bonded in three dimensions, it lay typically 13% above single crystals' measured values and 50% above polycrystals', and one in ten was off by a factor of 2. None of those was a metal or a magnet, or held hydrogen."}, "notes": ["The conductivity is a mean over directions, for the perfect lattice as it is at 0 K, whether or not that survives to this temperature.", "The force constants were fitted to the forces in 108 randomly displaced supercells, with Born charges found by perturbation theory with PBEsol+U, on the crystal as relaxed in that, with a U of 4 eV on Ti.", "The forces are those of the ferrimagnetic state that was calculated, at 0 K. Heat that the spins carry is left out, and so is their scattering of phonons. That scattering would lower the lattice's part, above all where the spins are disordered. In our test at 300 K, MnF₂, MnO and MnTe, and NiO and Fe₂O₃ with a U, came out at 0.7 to 1.4 times their measured conductivities, but Cr₂O₃ at 3.4 times.", "The strongest bonds set the cubic forces' share, which says little of a loosely held atom.", "The carriers' medians are weighted by the heat that each mode carries, and that of the free path needn't be the product of the other two. These medians follow whichever modes still carry the heat, so more scattering can raise them.", "Branches are counted from the lowest at each wavevector.", "The phonons' mesh has 630 wavevectors, and a listed mode's share of the heat is that of all its equivalent wavevectors together. The modes nearest Γ also stand for the longer waves that the mesh misses, so their shares, and those of the lowest frequencies, depend on the mesh.", "Tunnelling between branches is in the conductivity, and is left out of the shares of the heat and of the medians.", "An element's sites are numbered in the order in which the structure lists them.", "The heat capacity and the diffusivity too are the vibrations' alone.", "Wavevectors q are in the reciprocal axes of the conventional cell.", "The remaining notes are on the crystal's structure and ground state.", "In our tests on five chlorides and bromides, the gap in r²SCAN with a U was up to 1.5 eV too narrow.", "r²SCAN+U can choose the wrong magnetic order, or give one to a crystal that really has none.", "With a U, an order of the d orbitals can distort a crystal far more than it really does."], "caution": "The crystal's structure or ground state is in some doubt; see the notes after the results.", "structure": {"cell": {"a": 12.965, "b": 7.516, "c": 7.844, "beta": 123.5}, "sites": [["Na", "4i", 0.3413, 0, 0.5264], ["Ti", "2a", 0, 0, 0], ["Ti", "4e", 0.25, 0.25, 0], ["Cl", "4i", 0.0959, 0, 0.786], ["Cl", "4i", 0.3994, 0, 0.2213], ["Cl", "8j", 0.1605, 0.2384, 0.2216]], "relaxed_in": "r²SCAN+U (U = 1.4 eV on Ti)", "starting_structure": "a measured one from the Crystallography Open Database"}, "values": {"conductivity_W_per_m_K": 1.7, "conductivity_by_axis_W_per_m_K": {"a": 1.8, "b": 1.9, "c": 1.5}, "principal_conductivities_W_per_m_K": [1.3, 1.8, 1.9], "isotopically_pure_conductivity_W_per_m_K": 1.7, "conductivity_in_100_nm_grains_W_per_m_K": 1.4, "conductivity_by_axis_within_one_100_nm_grain_W_per_m_K": {"a": 1.5, "b": 1.6, "c": 1.2}, "frequency_below_which_heat_is_carried_in_100_nm_grains_cm-1": {"50%": 49, "90%": 134}, "percent_of_heat_by_the_lowest_three_branches_in_100_nm_grains": 71, "lattice_thermal_diffusivity_mm2_per_s": 1.1, "isochoric_heat_capacity_MJ_per_m3_K": 1.59, "heat_carriers": {"median_free_path_nm": 14, "median_speed_km_per_s": 2.1, "median_lifetime_ps": 6.0, "percent_of_heat_capacity_that_carries_half_the_heat": 1.4}, "frequency_below_which_heat_is_carried_cm-1": {"50%": 44, "90%": 120}, "percent_of_heat_by_frequency_cm-1": {"0 to 20": 15, "20 to 40": 29, "40 to 60": 26, "60 to 80": 11, "80 to 100": 5, "100 to 120": 3, "120 to 140": 2, "140 to 160": 1, "160 to 180": 1, "180 to 200": 1, "over 200": 4}, "percent_of_heat_by_branch": {"1": 20, "2": 34, "3": 23, "4": 3, "5": 2, "6": 2, "7 to 39": 16}, "modes_that_carry_the_most_heat": [{"branch": 3, "at": "q = (0, 1/9, 0)", "equivalent_wavevectors": 2, "frequency_cm-1": 20, "speed_km_per_s": 4.1, "lifetime_ps": 44, "percent_of_heat": 3.1}, {"branch": 2, "at": "q = (1/5, 0, 0)", "equivalent_wavevectors": 2, "frequency_cm-1": 14, "speed_km_per_s": 2.5, "lifetime_ps": 68, "percent_of_heat": 2.3}, {"branch": 2, "at": "q = (1/5, 0, −1/7)", "equivalent_wavevectors": 2, "frequency_cm-1": 15, "speed_km_per_s": 2.4, "lifetime_ps": 61, "percent_of_heat": 1.9}, {"branch": 2, "at": "q = (0, 1/9, 0)", "equivalent_wavevectors": 2, "frequency_cm-1": 11, "speed_km_per_s": 2.3, "lifetime_ps": 86, "percent_of_heat": 1.9}, {"branch": 3, "at": "q = (1/5, 1/9, 0)", "equivalent_wavevectors": 4, "frequency_cm-1": 30, "speed_km_per_s": 3.8, "lifetime_ps": 14, "percent_of_heat": 1.8}, {"branch": 1, "at": "q = (1/5, 1/9, −1/7)", "equivalent_wavevectors": 4, "frequency_cm-1": 16, "speed_km_per_s": 2.1, "lifetime_ps": 41, "percent_of_heat": 1.6}, {"branch": 2, "at": "q = (1/5, 1/9, −1/7)", "equivalent_wavevectors": 4, "frequency_cm-1": 17, "speed_km_per_s": 2.4, "lifetime_ps": 27, "percent_of_heat": 1.4}, {"branch": 1, "at": "q = (1/5, 0, 0)", "equivalent_wavevectors": 2, "frequency_cm-1": 12, "speed_km_per_s": 2.0, "lifetime_ps": 63, "percent_of_heat": 1.3}], "heat_capacity_weighted_anharmonic_linewidth_percent_of_frequency": 3.2, "cubic_forces_at_classical_thermal_displacements_percent_of_harmonic": 25, "four_phonon_percent_of_heat_carrying_phonons_scattering": 10, "tunnelling_percent_of_conductivity": 14}, "ground_state": {"method": "r²SCAN+U", "program": "dft", "energy_above_hull_meV_per_atom": 3, "magnetic_order": "ferrimagnetic", "kind_of_order_is_decided_in_this_method": false}, "notes_on_the_results": {"notes": ["The direction of the lowest principal value lies 1° from the normal to a and b.", "The conductivity would be 11% higher without four-phonon scattering, and unchanged in the relaxation-time approximation.", "Our own correction for the longest sound waves, which phono3py's mesh samples poorly, gives 9% of the conductivity.", "The grains' walls are taken to scatter every phonon. The conductivity in grains includes 0.23 W/(m K) of tunnelling, which was calculated again with the walls' scattering added to the modes' widths. The values by axis within one grain include tunnelling.", "Tunnelling isn't calculated again for the mean values without four-phonon scattering and with one isotope of each element, but is held at 0.23 W/(m K).", "By the fitted force constants, the lowest optical mode at Γ is 88 cm⁻¹, with 55% of its kinetic energy on Cl (36% on Cl3 and 19% on Cl2) and 45% on Ti (30% on Ti2 and 14% on Ti1); and the lowest mode of the waves that double the cell, at q = (0, 0, 1/2), is 31 cm⁻¹, moving the atoms mostly along a, with 63% of its kinetic energy on Cl (31% on Cl3 and 21% on Cl1) and 37% on Ti (23% on Ti2 and 14% on Ti1). Under 40 cm⁻¹ the fit can be off by tens of cm⁻¹, and can hide a weak instability. A mode can be low because its atoms are heavy, so these shares needn't show which atom is held most loosely.", "A separate calculation of its harmonic spectrum, by frozen waves, found no imaginary mode at its own wavevectors.", "The remaining notes are on the crystal's structure and ground state.", "The crystal's structure is within 0.1 Å of space group R-3m.", "The crystal's relaxation began in space group R-3m with 13 atoms in the primitive cell, and didn't keep that symmetry.", "The magnetic order is undecided, since the lowest states are too close to rank with confidence."]}, "run_times": {"this_property": ["Drawing of randomly displaced supercells: 2 s on 4 vCPUs (Intel Xeon).", "r²SCAN+U single point, 112 runs (spin-polarised): from 19 s (39 atoms, 4 k-points) to 87 s (52 atoms, 4 k-points) on 16 vCPUs, summing to 68 min.", "PBEsol+U single point, 4 runs (13 atoms, spin-polarised): from 6 s (16 k-points, light settings) to 15 s (3×3×3 k-mesh) on 4 vCPUs (AMD EPYC), summing to 40 s.", "PBEsol+U single point (13 atoms, 5×5×5 k-mesh, spin-polarised): 16 s on 16 vCPUs (AMD EPYC).", "PBEsol+U search for the lowest filling of the orbitals, 2 runs (13 atoms, 2×2×2 k-mesh, spin-polarised, light settings): 8 to 43 s each on 4 vCPUs (AMD EPYC).", "PBEsol+U relaxation (13 atoms, 3×3×3 k-mesh, spin-polarised, 4 steps): 19 s on 16 vCPUs (AMD EPYC).", "PBEsol+U single point with band energies, 2 runs (13 atoms, 5×5×5 k-mesh, spin-polarised): 10 s (bands at 10 k-points) and 17 s (bands at 86 k-points) on 16 vCPUs (AMD EPYC).", "PBEsol+U DFPT permittivity and Born charges with their ground state (13 atoms, 3×3×3 k-mesh, further k-points of its own for the field's response, spin-polarised): 64 s on 16 vCPUs (AMD EPYC).", "phono3py and FourPhonon, phonon Boltzmann transport with three-phonon scattering and randomly sampled four-phonon processes, after a fit of force constants to given forces (13 atoms, 630 three-phonon q-points): 8.3 min on 16 vCPUs (AMD EPYC).", "Together these used 21 vCPU-hours."]}}